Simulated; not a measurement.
{"subject": "Diffusion of one Rh adatom on two layers of pseudomorphic Rh on Ru(0001)", "series": ["Adatoms on two layers of pseudomorphic Rh on Ru(0001), in which the adatom changes", "Rh adatoms on Ru(0001), with a pseudomorphic cap beneath them, in which the cap changes"], "substrate": "The cell has Rh₃₂Ru₄₈ and one adatom, in 10.76 × 10.76 Å at 60°, and is 24.0 Å high. It was cut from the hcp crystal (a = 2.691 Å in PBEsol, and r²SCAN+rVV10's c/a of 1.577), with close-packed rows along x, and its lowest 32 atoms are held. The added element's arrangement is a chosen model, begun on the sites that continue the metal's own stacking, and wasn't compared with others, such as mixed, clustered or misfitted ones. The clean slab was relaxed in each semilocal method, also from one random shake, which found nothing lower by over 0.02 eV. No other reconstruction was tried, whatever the real face does.", "method": {"PBEsol": "Plane-wave PAW in the DFT code, with a cutoff of 420 eV (the middle of a smooth one), 3 × 3 k-points centred on Γ, Gaussian smearing of 0.15 eV extrapolated to zero, and a dipole correction. Sites and saddles were run without spin, unless a test of each found a lower magnetic state. Each site and saddle is converged to 0.03 eV/Å on DFT's own forces, and each saddle's DFT curvature along its path is negative or nearly zero, unless a doubt says otherwise. Forces had an SCF tolerance of 1e-6 eV an atom, which is looser than the default. Each energy had the default, and the program's search for lower electronic states. In a magnetic slab that search keeps the order of the slab's moments.", "r²SCAN+rVV10": "Converged in the same way at its own lattice constant (+0.2%), with a cutoff of 450 eV. Its points began at PBEsol's, and it had no search of its own for other sites or paths.", "RPBE": "Converged in the same way at its own lattice constant (+1.6%), with a cutoff of 420 eV. Its points began at PBEsol's, and it had no search of its own for other sites or paths.", "search": "The learned potential PET-MAD-S v1.6.0 and then PET-OMAD-S v1.0.0, corrected to this case's 11 PBEsol points, proposed the structures. From 6 unlike places it found 2 sites and traced 2 paths between sites, and 4 exchanges with one surface atom, of which DFT followed the lowest if it came within about 0.6 eV of the hops. Every energy here is DFT's, but which sites a saddle joins, and the stability of each point in other directions, rest on that corrected potential. An exchange that DFT didn't follow can still end far below the adatom's lowest site.", "left_out": "The energies have no zero-point or thermal part, and no spin–orbit coupling. The cell is neutral, and the surface has no defects but those named."}, "known_errors": ["No measurement on a strained, capped, alloyed or partly covered metal was compared. Against 87 measured barriers on flat faces, mostly of metals, r²SCAN+rVV10's median error is 26% (0.08 eV), more often too high than too low, which misses our mark of 20%. Between cases that share an adatom or a substrate and differ by over 0.1 eV, it has the right order in 169 of 186 pairs, with a mean error of 47% of the mean difference. The measurements have errors too, and those of different laboratories sometimes differ severalfold. On the 67 that all three have, the median errors are 25% in r²SCAN+rVV10, 26% in PBEsol and 19% in RPBE.", "Against 26 measured adsorption energies of metal atoms, nearly all on metals, r²SCAN+rVV10's median error is 26% (0.53 eV; always guessing the measured median gives 15%), and it binds too strongly in 21. That misses our mark of 10%.", "A harder search from other starts, begun on another potential, was made for 24 random cases of this sort. It changed none of 31 barriers by over 0.03 eV, and 2 more had a value in only one of the searches. Rearranged structures are only met by chance, and it met one over 0.1 eV below the usual search's lowest in 1 of those cases. In one its lowest site was 1.6 eV (20%) higher.", "In 15 random cases on flat metals, two more layers with a finer k-mesh and more vacuum changed barriers by a mean of 0.01 eV (2% of their mean size) and at most 0.03 eV, and adsorption energies by a mean of 0.04 eV (1% or less of their mean size) and at most 0.14 eV. In 1 case the larger cell gave no barrier. In one more the two cells' lowest sites were unlike structures, 2.8 eV apart.", "In 11 random cases on flat metals, a wider cell changed barriers by a mean of 0.01 eV (3% of their mean size) and at most 0.07 eV, and adsorption energies by a mean of 0.04 eV (1% of their mean size) and at most 0.11 eV. In one more the two cells' lowest sites were unlike structures, 1.1 eV apart."], "meanings": "An adsorption energy is from the clean slab and the free atom, and is negative where the atom binds. A barrier for hopping is the highest saddle on the lowest route that was found from the adatom's lowest site to a copy of it, less that site's energy. A structure counts as rearranged, and not as a site, if an atom of the slab has left its place, or if the adatom lies over 2 Å below where it would touch the slab from above (by covalent radii).", "doubts": ["Some of these results are doubtful; see the notes after them."], "energies_eV": {"barrier for hopping, in the easiest direction": {"PBEsol": 0.301, "r²SCAN+rVV10": 0.183, "RPBE": 0.252}, "adsorption energy": {"PBEsol": -5.26, "r²SCAN+rVV10": -4.387, "RPBE": -3.893}}, "agreement_between_methods": ["The barrier for hopping spans 0.118 eV among these 3 methods, or 48% of their mean size.", "The adsorption energy spans 1.367 eV among these 3 methods, or 30% of their mean size.", "They agree on the sign of each energy that more than one of them gives."], "rates_per_second": {"about": "At 25, 100, 250 and 400 °C, for crossing one copy of that saddle from the site that its barrier counts from, by transition-state theory with no tunnelling or recrossing. Every method takes PBEsol's prefactors, which treat the adatom alone, on a held slab, as a quantum harmonic oscillator. The prefactors haven't been checked against measurements, and an error of 0.1 eV in a barrier changes a rate 49-fold at 25 °C and 5.6-fold at 400 °C.", "hopping, in the easiest direction": {"prefactor": "2.9e12, 2.8e12, 2.8e12, 2.8e12 (from vibrations of 3.3, 3.3 and 5.8 THz at the site, and 3.9 and 5.9 THz across the saddle)", "PBEsol": "2.3e7, 2.5e8, 3.6e9, 1.6e10", "r²SCAN+rVV10": "2.3e9, 9.6e9, 4.9e10, 1.2e11", "RPBE": "1.6e8, 1.1e9, 1.1e10, 3.7e10", "fastest_over_slowest": "99, 39, 14, 7.6"}}, "routes_in_PBEsol": {"barrier for hopping, in the easiest direction": "Routes of this height span the whole plane. On the corrected potential one of them has 2 moves, of 1.6 and 1.6 Å, and advances by (-2.7, 0.0) Å."}, "sites_and_saddles_in_PBEsol": {"lowest site": {"place": "an hcp hollow (above an atom of the second layer)", "nearest_neighbours_A": "3 Rh at 2.41", "height_over_the_clean_slab's_outermost_atom_A": 1.75, "most_displaced_atom_of_the_slab": "Rh, by 0.15 Å", "adatom's_Bader_charge_e": 0.03, "adatom's_Hirshfeld_moment_muB": 0.0, "change_in_the_work_function_eV": -0.45, "atoms_around_the_adatom_A": "Rh 0.00 0.00 0.00; Rh 1.47 0.85 -1.71; Rh -1.47 0.85 -1.71; Rh 0.00 -1.70 -1.71; Rh 2.69 -1.55 -1.75; Rh 0.00 3.11 -1.75; Rh -2.69 -1.55 -1.75; Rh 0.00 0.00 -3.86"}, "saddle of the hop": {"energy_over_the_lowest_site_eV": 0.301, "place": "a bridge", "nearest_neighbours_A": "2 Rh at 2.37, 1 Rh at 2.78", "height_over_the_clean_slab's_outermost_atom_A": 1.82, "most_displaced_atom_of_the_slab": "Rh, by 0.17 Å", "adatom's_Bader_charge_e": 0.03, "adatom's_Hirshfeld_moment_muB": 0.0, "change_in_the_work_function_eV": -0.44, "adatom's_rough_share_of_the_motion_along_the_path": 0.93, "atoms_around_the_adatom_A": "Rh 0.00 0.00 0.00; Rh 1.51 -0.09 -1.83; Rh -1.51 -0.09 -1.82; Rh 0.00 2.16 -1.74; Rh 0.00 -2.39 -1.75; Rh 2.72 2.24 -1.82; Rh -2.72 2.24 -1.82; Rh 0.00 -0.89 -3.97; Rh 2.71 -2.45 -1.83; Rh -2.71 -2.45 -1.83"}, "other site 1": {"energy_over_the_lowest_site_eV": 0.166, "place": "an fcc hollow (above no atom of the second layer)", "nearest_neighbours_A": "3 Rh at 2.43", "height_over_the_clean_slab's_outermost_atom_A": 1.86, "most_displaced_atom_of_the_slab": "Rh, by 0.10 Å", "adatom's_Bader_charge_e": 0.03, "adatom's_Hirshfeld_moment_muB": 0.0, "change_in_the_work_function_eV": -0.46, "atoms_around_the_adatom_A": "Rh 0.00 0.00 0.00; Rh 0.00 1.64 -1.80; Rh -1.42 -0.82 -1.80; Rh 1.42 -0.82 -1.80; Rh 2.70 1.56 -1.85; Rh 0.00 -3.12 -1.85; Rh -2.70 1.56 -1.85"}}, "clean_surface": {"work_function_eV": {"PBEsol": 5.38, "r²SCAN+rVV10": 5.27, "RPBE": 5.06}, "top_layer's_d_band_centre_from_the_Fermi_level_eV": {"PBEsol": {"Rh": -1.79}}, "largest_Hirshfeld_moment_of_an_atom_muB": {"PBEsol": 0.0, "r²SCAN+rVV10": 0.75, "RPBE": 0.0}}, "free_atom": {"moment_muB": {"PBEsol": 3.0, "r²SCAN+rVV10": 3.0, "RPBE": 3.0}}, "notes_on_the_results": {"doubts": ["For the lowest site and saddle of the hop, the program warned in r²SCAN+rVV10 that it couldn't confirm the electronic state as the lowest.", "For the lowest site and other site 1, the program warned in RPBE that it couldn't rule out a lower magnetic state.", "The methods give the adatom unlike spins at its lowest site, with 0.0 μB in PBEsol, 1.3 μB in r²SCAN+rVV10 and 0.0 μB in RPBE.", "The clean slab is magnetic in r²SCAN+rVV10 (up to 0.75 μB on an atom), but not in PBEsol and RPBE. That magnetism may be an error of the functional, which its values then carry."]}, "run_times": ["r²SCAN+rVV10 relaxation of a bulk metal in the DFT code (2 atoms): 12 s on 8 vCPUs (AMD EPYC).", "r²SCAN+rVV10 relaxation of a clean slab (80 atoms): 1,229 s on 16 vCPUs (AMD EPYC).", "PBEsol relaxation of a bulk metal in the DFT code (2 atoms): 8 s on 8 vCPUs (AMD EPYC).", "PBEsol relaxation of a clean slab, 2 runs (80 atoms): 46 to 273 s each on 16 vCPUs (AMD EPYC).", "search for sites and paths on the learned potential PET-MAD-S v1.6.0 (81 atoms): 286 s on 8 vCPUs (AMD EPYC).", "PBEsol single points that steer the search in the DFT code, 3 runs (81 atoms): 33 to 197 s each on 16 vCPUs (AMD EPYC).", "search for sites and paths on the learned potential PET-OMAD-S v1.0.0, corrected to the DFT points so far, 3 runs (81 atoms): 61 to 104 s each on 8 vCPUs (AMD EPYC, Intel Xeon).", "PBEsol points that settle a minimum, and its search for lower states, in the DFT code, 2 runs (81 atoms): 357 to 541 s each on 16 vCPUs (AMD EPYC, Intel Xeon).", "PBEsol points that settle a saddle, and its search for lower states, in the DFT code (81 atoms): 410 s on 16 vCPUs (AMD EPYC).", "PBEsol single point of a clean slab, with the search for lower states, in the DFT code (80 atoms): 417 s on 16 vCPUs (AMD EPYC).", "PBEsol states of a free atom in the DFT code (1 atoms): 15 s on 8 vCPUs (AMD EPYC).", "PBEsol single points for the adatom's vibrations in the DFT code, 2 runs (81 atoms): 157 to 159 s each on 16 vCPUs (AMD EPYC).", "r²SCAN+rVV10 single point of a clean slab, with the search for lower states, in the DFT code (80 atoms): 517 s on 16 vCPUs (AMD EPYC).", "r²SCAN+rVV10 states of a free atom in the DFT code (1 atoms): 35 s on 8 vCPUs (AMD EPYC).", "r²SCAN+rVV10 points that settle a minimum, and its search for lower states, in the DFT code, 2 runs (81 atoms): 1,000 to 2,015 s each on 16 vCPUs (Intel Xeon).", "r²SCAN+rVV10 points that settle a saddle, and its search for lower states, in the DFT code (81 atoms): 1,294 s on 16 vCPUs (Intel Xeon).", "RPBE relaxation of a bulk metal in the DFT code (2 atoms): 8 s on 8 vCPUs (AMD EPYC).", "RPBE relaxation of a clean slab, 2 runs (80 atoms): 61 to 737 s each on 16 vCPUs (AMD EPYC).", "RPBE single point of a clean slab, with the search for lower states, in the DFT code (80 atoms): 1,004 s on 16 vCPUs (AMD EPYC).", "RPBE states of a free atom in the DFT code (1 atoms): 13 s on 8 vCPUs (AMD EPYC).", "RPBE points that settle a minimum, and its search for lower states, in the DFT code, 2 runs (81 atoms): 835 to 2,570 s each on 16 vCPUs (AMD EPYC, Intel Xeon).", "RPBE points that settle a saddle, and its search for lower states, in the DFT code (81 atoms): 1,271 s on 16 vCPUs (Intel Xeon)."]}